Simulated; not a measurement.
{"formula": "Hf3GeO8", "space_group": "I-42m", "property": "relaxed structure and formation energy", "method": {"name": "r²SCAN", "program": "dft", "known_error": "On oxides and halides in our tests, it missed measured formation enthalpies by 0.07 eV per atom and volumes by 1% on average. Its competing phases and elements may have used one too. Put on one zero, their energies agreed within 0.13 meV per atom in nine of ten, but about one magnetic run in fifty ended in another state."}, "notes": ["A learned potential took the relaxation's first steps, and DFT finished it. No distortion of lower symmetry was looked for, except any that an order of spins or orbitals brings, so the crystal may be unstable against one.", "The values with spin–orbit coupling rest on a further run, with no atom moved. All the others leave it out.", "The hull is built from a list of measured and predicted phases of these elements, in the same method. Most of those were relaxed by a learned potential and then loosely by DFT, which in a few left the potential's cell as it was.", "In our tests the cohesive energies of 22 transition metals missed by 0.4 eV per atom on average, and a compound carries its elements' errors in proportion.", "A label such as Hf1 counts that element's sites, in the structure's order.", "The formation energy is relative to hcp Hf, diamond Ge and O₂ molecules.", "Our list of phases has no other structure of this formula, so none was compared.", "The relaxed crystal is itself among the listed phases, one from the Materials Project.", "The gap in r²SCAN is typically 20 to 30% too narrow, by our tests."], "structure": {"cell": {"a": 4.984, "c": 10.442}, "sites": [["Hf", "2a", 0, 0, 0], ["Hf", "4d", 0, 0.5, 0.25], ["Ge", "2b", 0, 0, 0.5], ["O", "8i", 0.1966, 0.1966, 0.1599], ["O", "8i", 0.2148, 0.2148, 0.4113]], "relaxed_in": "r²SCAN", "before_relaxation": {"source": "a calculated one from the Materials Project", "space_group": "I-42m", "cell": {"a": 4.966, "c": 10.388}, "sites": [["Hf", "2a", 0, 0, 0], ["Hf", "4d", 0, 0.5, 0.25], ["Ge", "2b", 0, 0, 0.5], ["O", "8i", 0.1972, 0.1972, 0.1597], ["O", "8i", 0.2159, 0.2159, 0.4106]]}}, "values": {"formation_energy_eV_per_atom": -3.303, "energy_above_hull_meV_per_atom": 12, "cohesive_energy_eV_per_atom": 7.11, "band_gap_eV": 5.22, "gap_is_direct": false, "least_direct_gap_eV": 5.39, "density_g_per_cm3": 9.43, "volume_Å3_per_atom": 10.81, "magnetic_order": "none", "formation_energy_with_spin_orbit_eV_per_atom": -3.298, "band_gap_with_spin_orbit_eV": 5.18, "least_direct_gap_with_spin_orbit_eV": 5.3, "dimensions_of_bonding": 3, "is_polar": false, "nearest_neighbours_Å": {"Ge–O": 1.77, "Hf–O": 2.03}, "neighbours": {"Hf1": "8 O (4 at 2.17 and 4 at 2.21 Å) [HfO₈ triangular dodecahedron]", "Hf2": "8 O (4 at 2.03 and 4 at 2.45 Å)", "Ge": "4 O at 1.77 Å [GeO₄ tetrahedron, angles 106 to 117°]", "O1": "3 Hf (2 at 2.03 and 1 at 2.17 Å)", "O2": "1 Ge at 1.77 Å and 3 Hf (1 at 2.21 and 2 at 2.45 Å)"}, "shortest_distances_of_other_pairs_Å": {"Hf–Hf": 3.52, "Hf–Ge": 3.52}, "lowest_mixture_of_other_formulas": [{"formula": "HfO2", "space_group": "P2_1/c", "share_of_atoms": 0.5, "formation_energy_eV_per_atom": -3.802, "structure_is_from": "the Materials Project"}, {"formula": "HfGeO4", "space_group": "I4_1/a", "share_of_atoms": 0.5, "formation_energy_eV_per_atom": -2.828, "structure_is_from": "the Materials Project"}], "energy_above_that_mixture_meV_per_atom": 12}, "notes_on_the_results": {"notes": ["Through its 8 O, each Hf shares edges with 8 Hf, and corners with 4 Ge. Through its 4 O, Ge shares corners with 12 Hf.", "No moments survive from a start with parallel spins.", "The band gap is indirect, from the zone-boundary point k = (0, 0, 1) to the zone-boundary point k = (0.5, 0.5, 0). The least direct gap lies at a point near k = (0.53, 0, 0). Here k is in the reciprocal axes of the conventional cell."]}, "run_times": {"relaxation_and_ground_state": ["r²SCAN single point, 3 runs (12 atoms): from 5 s (75 k-points) to 16 s (288 k-points) on 4 vCPUs, summing to 31 s.", "r²SCAN relaxation (12 atoms, 75 k-points, 4 steps): 9 s on 4 vCPUs (Intel Xeon 6975P-C).", "r²SCAN single point with band energies, 2 runs (12 atoms, 75 k-points): 6 s (bands at 20 k-points) and 11 s (bands at 55 k-points) on 4 vCPUs (AMD EPYC 9R45).", "r²SCAN+SOC single point with band energies (12 atoms, 75 k-points, bands at 10 k-points): 26 s on 4 vCPUs (Intel Xeon 6975P-C).", "Together these used 5.5 vCPU-minutes."]}}